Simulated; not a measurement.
{"formula": "Ba8Pd2PtAu", "space_group": "P2/m", "property": "Mössbauer parameters", "of": {"nucleus": "197Au"}, "method": {"name": "r²SCAN", "program": "dft", "known_error": "Those of linear gold(I) were 11 to 38% too small, and those of square-planar gold(III) up to 1.9 mm/s off, most of all where the measured one is near zero."}, "notes": ["Spin–orbit coupling is left out, which can move the gradients at and beside Pt and Au. In our tests it moved some heavy elements' by next to nothing, and Bi's in Bi₂Se₃ by over half.", "The line was fitted to shifts from −1.47 to +2.45 mm/s, so one outside that range may be further off."], "structure": {"cell": {"a": 7.577, "b": 9.439, "c": 7.655, "beta": 90.15}, "sites": [["Ba", "2m", 0.216, 0, 0.8069], ["Ba", "2n", 0.2058, 0.5, 0.8175], ["Ba", "4o", 0.286, 0.2409, 0.3098], ["Pd", "2i", 0, 0.2474, 0], ["Pt", "1g", 0.5, 0, 0.5], ["Au", "1h", 0.5, 0.5, 0.5]], "relaxed_in": "r²SCAN", "starting_structure": "a calculated one from the Alexandria database"}, "values": {"sites": {"Au": {"isomer_shift_mm_per_s": null, "quadrupole_splitting_mm_per_s": 1.11, "Vzz_1e21_V_per_m2": 10.3, "asymmetry": 0.31, "Vzz_axis": "along b"}}}, "ground_state": {"method": "r²SCAN", "program": "dft", "energy_above_hull_meV_per_atom": 0, "magnetic_order": "none"}, "notes_on_the_results": {"notes": ["The parameters are for atoms at rest. Velocities are for the γ ray of 77.3 keV. The splitting has the sign of eQVzz, for the ground level's tabulated quadrupole moment Q of +547 mb (Stone, IAEA, INDC(NDS)-0833, 2021).", "At Au the isomer shift comes out as +8.68 mm/s.", "By Löwdin's projections in the DFT code, Au's d orbitals hold 9.70 electrons, and dxy + dx²−y² − (dxz + dyz)/2 − dz² is 0.00, with z along the axis of Vzz. These counts move charge from anions to cations, so they compare only between sites with like neighbours, and to about 0.03 electron. A positive imbalance makes Vzz more positive, but uneven p orbitals, which aren't counted, often outweigh it.", "The isomer shift is against a source in Pt, from the density at the nucleus by a straight line that is fitted to the measured shifts of 12 sites. It misses those by nearly a fifth of their range, so the shift isn't given as a value."]}, "run_times": {"this_property": ["r²SCAN single point with electric field gradients (12 atoms, 360 k-points): 1.7 min on 4 vCPUs (Intel Xeon).", "r²SCAN single point with electric field gradients on a coarser k-mesh as a check (12 atoms, 160 k-points): 59 s on 4 vCPUs (Intel Xeon).", "r²SCAN single point (12 atoms, 160 k-points): 29 s on 16 vCPUs (AMD EPYC).", "Together these used 19 vCPU-minutes."]}}